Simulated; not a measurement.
{"formula": "C14H14O3S", "space_group": "P-1", "property": "relaxed structure and formation energy", "method": {"name": "r²SCAN+rVV10", "program": "dft", "known_error": "On molecular and organic crystals with hydrogen in our tests, none with a Hubbard U, it put 14 formation energies 0.1 eV per atom below their measured enthalpies, and made volumes 5% too small, on average. Its competing phases and elements may have used any of our builds. Put on one zero, their energies agreed within 0.13 meV per atom in nine of ten, but about one magnetic run in fifty ended in another state."}, "notes": ["The hull is built from a list of measured and predicted phases of these elements, in the same method. Most of those were relaxed by a learned potential and then loosely by DFT, which in a few left the potential's cell as it was.", "The formation energy leaves out zero-point energy, which matters with so much hydrogen.", "The cohesive energy is relative to free atoms, and not to free molecules.", "An organic compound can lie far above the hull and still keep, since its bonds change only over high barriers.", "The groups are judged by their atoms' distances, and leave out bonds to metals.", "A label such as C1 counts that element's sites, in the structure's order.", "The formation energy is relative to graphite, H₂ molecules, O₂ molecules and orthorhombic S₈.", "Our list of phases has no other structure of this formula, so none was compared.", "In a crystal of molecules, the gap in r²SCAN+rVV10 was typically 35 to 45% narrower than by G₀W₀ in our tests."], "structure": {"cell": {"a": 6.862, "b": 8.09, "c": 10.791, "alpha": 78.54, "beta": 84.48, "gamma": 84.99}, "sites": [["C", "2i", 0.0206, 0.2542, 0.0384], ["C", "2i", 0.0421, 0.7211, 0.7289], ["C", "2i", 0.0544, 0.7688, 0.0732], ["C", "2i", 0.0677, 0.1766, 0.831], ["C", "2i", 0.1096, 0.6869, 0.8606], ["C", "2i", 0.1279, 0.6814, 0.5004], ["C", "2i", 0.1477, 0.6084, 0.6418], ["C", "2i", 0.2229, 0.2199, 0.0494], ["C", "2i", 0.2613, 0.8277, 0.4606], ["C", "2i", 0.2686, 0.1452, 0.8424], ["C", "2i", 0.2901, 0.6094, 0.8847], ["C", "2i", 0.3448, 0.1686, 0.9519], ["C", "2i", 0.367, 0.5837, 0.6557], ["C", "2i", 0.4303, 0.5603, 0.7883], ["H", "2i", 0.0059, 0.1577, 0.7464], ["H", "2i", 0.0242, 0.277, 0.5174], ["H", "2i", 0.0618, 0.8554, 0.6894], ["H", "2i", 0.088, 0.4841, 0.6675], ["H", "2i", 0.1149, 0.2933, 0.2681], ["H", "2i", 0.1757, 0.5828, 0.4457], ["H", "2i", 0.2096, 0.7442, 0.0851], ["H", "2i", 0.1959, 0.948, 0.4814], ["H", "2i", 0.2886, 0.2386, 0.1323], ["H", "2i", 0.3207, 0.847, 0.362], ["H", "2i", 0.3376, 0.5813, 0.9801], ["H", "2i", 0.3623, 0.1017, 0.7669], ["H", "2i", 0.4319, 0.4788, 0.6123], ["H", "2i", 0.5009, 0.1469, 0.9619], ["O", "2i", 0.3557, 0.2726, 0.5151], ["O", "2i", 0.4008, 0.4974, 0.1918], ["O", "2i", 0.4764, 0.8962, 0.6376], ["S", "2i", 0.4666, 0.7723, 0.5586]], "relaxed_in": "r²SCAN+rVV10", "before_relaxation": {"source": "a measured one from the Crystallography Open Database", "space_group": "P-1", "cell": {"a": 6.855, "b": 8.31, "c": 11.108, "alpha": 79.55, "beta": 84.04, "gamma": 85.16}, "sites": [["C", "2i", 0.0231, 0.2487, 0.0251], ["C", "2i", 0.0347, 0.7351, 0.7447], ["C", "2i", 0.056, 0.7675, 0.0826], ["C", "2i", 0.0619, 0.1824, 0.8199], ["C", "2i", 0.1043, 0.6955, 0.8717], ["C", "2i", 0.1083, 0.6957, 0.5208], ["C", "2i", 0.1302, 0.6231, 0.6565], ["C", "2i", 0.2249, 0.2119, 0.0313], ["C", "2i", 0.2505, 0.8314, 0.4819], ["C", "2i", 0.2607, 0.1479, 0.827], ["C", "2i", 0.2824, 0.6162, 0.8906], ["C", "2i", 0.3409, 0.1637, 0.9321], ["C", "2i", 0.3518, 0.5907, 0.6657], ["C", "2i", 0.4205, 0.5692, 0.7928], ["H", "2i", 0.0062, 0.1726, 0.7491], ["H", "2i", 0.0255, 0.2594, 0.4894], ["H", "2i", 0.061, 0.8477, 0.7095], ["H", "2i", 0.0692, 0.5179, 0.6764], ["H", "2i", 0.1065, 0.2727, 0.2484], ["H", "2i", 0.1382, 0.6113, 0.4705], ["H", "2i", 0.1899, 0.7445, 0.0891], ["H", "2i", 0.1908, 0.9348, 0.5012], ["H", "2i", 0.2818, 0.2205, 0.1021], ["H", "2i", 0.289, 0.8452, 0.3943], ["H", "2i", 0.3182, 0.5904, 0.9706], ["H", "2i", 0.3392, 0.114, 0.7617], ["H", "2i", 0.3957, 0.4923, 0.6307], ["H", "2i", 0.4753, 0.1416, 0.9373], ["O", "2i", 0.3769, 0.2886, 0.511], ["O", "2i", 0.4107, 0.4861, 0.1913], ["O", "2i", 0.4933, 0.8846, 0.6409], ["S", "2i", 0.4595, 0.7654, 0.5676]]}}, "values": {"formation_energy_eV_per_atom": -0.189, "energy_above_hull_meV_per_atom": 191, "cohesive_energy_eV_per_atom": 4.95, "band_gap_eV": 2.82, "gap_is_direct": true, "least_direct_gap_eV": 2.82, "density_g_per_cm3": 1.49, "volume_Å3_per_atom": 9.11, "magnetic_order": "none", "covalent_groups_of_non_metals_per_formula_unit": {"C14H14O3S": 1}, "dimensions_of_bonding": 0, "is_polar": false, "nearest_neighbours_Å": {"C–H": 1.08, "C–O": 1.23, "C–C": 1.36, "O–S": 1.45}, "neighbours": {"C1 and C5": "3 C at 1.36 to 1.50 Å", "C2 and C6": "2 H at 1.09 to 1.10 Å (106 to 108° apart) and 2 C at 1.50 to 1.54 Å (C–C–C 108 to 114°)", "C3, C4, C8, C10, C11 and C12": "1 H at 1.08 to 1.09 Å and 2 C at 1.36 to 1.44 Å (C–C–C 119 to 124°)", "C7": "1 H at 1.09 Å and 3 C (1 at 1.52, 1 at 1.53 and 1 at 1.54 Å)", "C9": "2 H at 1.09 Å (109° apart), 1 C at 1.53 Å and 1 S at 1.81 Å (C–C–S 105°)", "C13": "1 H at 1.09 Å, 2 C at 1.51 and 1.52 Å (C–C–C 117°) and 1 S at 1.82 Å", "C14": "1 O at 1.23 Å and 2 C at 1.44 and 1.51 Å", "H1, H2, H3, H4, H5, H6, H7, H8, H9, H10, H11, H12, H13 and H14": "1 C at 1.08 to 1.10 Å", "O1 and O3": "1 S at 1.45 Å", "O2": "1 C at 1.23 Å", "S": "2 O at 1.45 Å (118° apart) and 2 C at 1.81 and 1.82 Å"}, "lowest_mixture_of_other_formulas": [{"formula": "C", "share_of_atoms": 0.375}, {"formula": "CH4", "space_group": "I-43m", "share_of_atoms": 0.312, "formation_energy_eV_per_atom": -0.258, "structure_is_from": "the Materials Project"}, {"formula": "H2O", "space_group": "R-3", "share_of_atoms": 0.281, "formation_energy_eV_per_atom": -1.067, "structure_is_from": "the Materials Project"}, {"formula": "S", "share_of_atoms": 0.031}], "energy_above_that_mixture_meV_per_atom": 191}, "measured": ["Measured at 193 K: a = 6.855 Å, b = 8.310 Å, c = 11.108 Å, α = 79.55°, β = 84.04° and γ = 85.16° (Journal of the American Chemical Society, 2004; COD 4112244). The relaxed volume is 5.6% smaller. In the measured cell, the relaxed fractional coordinates put every atom but H within 0.29 Å of its measured place, and every H within 0.45 Å. A measured place of H is often rough, above all where it was found with X-rays, which hardly see H and put it too near the atom that it is bonded to."], "notes_on_the_results": {"notes": ["DFT reaches this structure both by itself and after a learned potential has taken the relaxation's first steps. No distortion of lower symmetry was looked for, except any that an order of spins or orbitals brings, so the crystal may be unstable against one.", "Its volume ends 6% smaller than in the measured structure from which it began. The calculation leaves out thermal and zero-point expansion.", "The strongest bonds, judged by their lengths, form separate C₁₄H₁₄O₃S groups, and the shortest contact between those is H–H at 2.22 Å. Between atoms other than H it is C–O at 2.96 Å.", "No moments survive from a start with parallel spins.", "The band gap is direct, at the zone-boundary point k = (0, 0, 0.5). Here k is in the reciprocal axes of the conventional cell."]}, "run_times": {"relaxation_and_ground_state": ["The learned potential PET-MAD, first guess at the structure, which DFT may not use (64 atoms): 46 s on 4 vCPUs (Intel Xeon).", "r²SCAN+rVV10 single point, 2 runs (64 atoms, 18 k-points, spin-polarised): 13 s each on 16 vCPUs (AMD EPYC).", "r²SCAN+rVV10 relaxation, 4 runs (64 atoms): from 15 s (18 k-points, 2 steps) to 52 s (18 k-points, 16 steps) on 16 vCPUs, summing to 2.1 min.", "r²SCAN+rVV10 single point with band energies, 2 runs (64 atoms, 18 k-points): 23 s (bands at 95 k-points) and 29 s (bands at 45 k-points) on 16 vCPUs.", "Together these used 58 vCPU-minutes."]}}